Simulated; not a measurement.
{"formula": "Na3POS3", "space_group": "Cmc2_1", "property": "Bader charges", "method": {"name": "r²SCAN, with Bader's analysis of the density", "program": "our DFT code", "known_error": "In our tests on over 100 crystals, our DFT code's and VASP's mean charges of an element differed by 0.01 e in the median, and by about 0.3 e at most, in perchlorates, where our DFT code's match a calculation with all the electrons."}, "notes": ["A Bader charge is not an oxidation state: in a salt it's usually smaller, and in an alloy it also counts how the atoms share the space.", "Our own script averages the atoms' charges, and gives any maximum of the density on a bond between two like atoms of a non-metal or metalloid to those atoms.", "The remaining notes are on the crystal's structure and ground state.", "The gap in r²SCAN is typically 20 to 30% too narrow, by our tests."], "values": {"mean_charges_e": {"Na": 0.87, "P": 2.31, "O": -1.58, "S": -1.12}, "mean_basin_volumes_Å3": {"Na": 9.5, "P": 8.0, "O": 17.9, "S": 35.9}}, "structure": {"cell": {"a": 9.51, "b": 11.568, "c": 5.89}, "sites": [["Na", "4a", 0, 0.1293, 0], ["Na", "8b", 0.202, 0.3825, 0.0459], ["P", "4a", 0, 0.2942, 0.4355], ["O", "4a", 0, 0.3033, 0.1765], ["S", "4a", 0, 0.1199, 0.5208], ["S", "8b", 0.1792, 0.3674, 0.5626]], "relaxed_in": "r²SCAN", "starting_structure": "a measured one from the Crystallography Open Database"}, "ground_state": {"method": "r²SCAN", "program": "our DFT code", "energy_above_hull_meV_per_atom": 0, "magnetic_order": "none"}, "run_times": {"this_property": ["Our DFT code, r²SCAN single point with Bader charges (16 atoms, 120 k-points): 33 s on 4 vCPUs (AMD EPYC)."]}}